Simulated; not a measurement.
{"formula": "ScZr5Ni6", "space_group": "Immm", "property": "plasma frequency and Fermi velocity", "method": {"name": "r²SCAN", "program": "The DFT code and BoltzTraP2 26.3.1", "known_error": "In our tests on 28 metals, its plasma frequencies missed the measured ones by 13% in the median and were mostly too high, most of all in the magnets Fe and FeSn, at 1.7 and 2.6 times the measured."}, "notes": ["BoltzTraP2 interpolated the bands from 9471 irreducible k-points. The sums over the Fermi surface are at 300 K, without spin–orbit coupling. The plasma frequency is Drude's, unscreened. All electrons are taken to have one mean free path λ, which isn't calculated. Correlations that make electrons heavier are left out.", "These are the figures of the magnetic order that is given, and can change much with that order.", "The remaining notes are on the crystal's structure and ground state.", "r²SCAN can give a metal moments that are too large, or that the real one lacks, and can choose the wrong order."], "structure": {"cell": {"a": 4.458, "b": 6.571, "c": 13.249}, "sites": [["Sc", "2a", 0, 0, 0], ["Zr", "2d", 0.5, 0, 0.5], ["Zr", "4i", 0, 0, 0.347], ["Zr", "4j", 0.5, 0, 0.1722], ["Ni", "4h", 0, 0.2863, 0.5], ["Ni", "8l", 0, 0.2274, 0.1764]], "relaxed_in": "r²SCAN", "starting_structure": "a calculated one from the Alexandria database"}, "values": {"plasma_frequency_eV": 3.33, "rms_fermi_velocity_1e5_m_per_s": 2.85, "resistivity_times_mean_free_path_1e-16_ohm_m2": 13.9, "lowest_plasma_frequency_eV": 2.88, "highest_plasma_frequency_eV": 3.82, "resistivity_times_mean_free_path_along_best_axis_1e-16_ohm_m2": 10.8, "resistivity_times_mean_free_path_along_worst_axis_1e-16_ohm_m2": 17.5}, "ground_state": {"method": "r²SCAN", "program": "dft", "energy_above_hull_meV_per_atom": 112, "magnetic_order": "antiferromagnetic"}, "notes_on_the_results": {"notes": ["The plasma frequency is 3.82 eV along a, 3.23 along c and 2.88 along b, with a root mean square of 3.33. On their own k-mesh, these sums have 0.85 states per eV and atom at the Fermi level.", "The resistivity times λ is 10.8 × 10⁻¹⁶ Ω m² along a, 15.4 along c and 17.5 along b, with a harmonic mean of 13.9."]}, "run_times": {"this_property": ["r²SCAN single point with band energies, 72 runs (24 atoms, 288 k-points, spin-polarised): from 97 s (bands at 243 k-points) to 10 min (bands at 238 k-points) on 16 vCPUs, summing to 5.2 h.", "BoltzTraP2, band interpolation and Boltzmann transport, 4 runs (24 atoms, 34 bands): from 5 s (64 irreducible k-points) to 11 s (1,171 irreducible k-points) on 4 vCPUs (AMD EPYC), summing to 26 s.", "BoltzTraP2, band interpolation and Boltzmann transport, 2 runs (24 atoms, 34 bands): 80 s (3,333 irreducible k-points) and 4.3 min (9,471 irreducible k-points) on 32 vCPUs (AMD EPYC).", "Together these used 86 vCPU-hours."]}}